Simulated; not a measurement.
{"formula": "TaMnSi", "space_group": "P-62m", "property": "surface energy and work function", "of": {"face": "(1 0 -1 0)", "termination": "Ta, with Si at 0.42 Å beneath it as cut"}, "method": {"name": "r²SCAN on a slab", "program": "dft", "known_error": "In our r²SCAN tests on four faces of Fe and Ni, work functions were 0.25 to 1.0 eV too low, and Fe's mean surface energy matched measurement; other magnets' are untested."}, "notes": ["The slab was started in the crystal's magnetic order, and no other was tried at the face.", "The surface stress is rough: in our test on one face of a metal, it went from 0.8 to 1.9 N/m with the mesh and the thickness.", "The moments are sizes, for each element's outermost atoms, however deep those lie. Each is within a sphere whose radius is about 0.4 of its atom's shortest bond, so a change in that bond at the face changes the value by that alone.", "The cut breaks 17.7 Ta–Mn (2.81 Å), 17.7 Ta–Si (2.62 Å), 17.7 Ta–Ta (3.37 to 3.38 Å) and 8.8 Mn–Si (2.46 Å) bonds per nm², for the two new faces together.", "The slab is bare and stoichiometric. A learned potential (PET-OMat) chose its cut and starting positions, from which r²SCAN relaxed it. A reconstruction may have been missed, and no other thickness was tried.", "The values leave out spin–orbit coupling.", "The remaining notes are on the crystal's structure and ground state.", "A real form can lie above another if it is made at high pressure or temperature. DFT can also misrank two forms, as r²SCAN puts rutile above anatase, and hcp Co above bcc.", "A non-collinear magnetic order, of which none was calculated, may be lower.", "r²SCAN can give a metal moments that are too large, or that the real one lacks, and can choose the wrong order."], "caution": "The crystal's structure or ground state is in some doubt; see the notes after the results.", "structure": {"cell": {"a": 6.442, "c": 3.516}, "sites": [["Ta", "3f", 0.4114, 0, 0], ["Mn", "3g", 0.7502, 0, 0.5], ["Si", "1a", 0, 0, 0], ["Si", "2d", "1/3", "2/3", 0.5]], "relaxed_in": "r²SCAN", "starting_structure": "a calculated one from the Materials Project", "slab": {"atoms": 18, "thickness_A": 11.2, "surface_cell": {"a": 3.52, "b": 6.44, "gamma": 90.0}}}, "values": {"surface_energy_J_per_m2": 2.92, "work_function_eV": 4.05, "tensile_surface_stress_averaged_over_directions_N_per_m": 1.1, "outer_atoms_move_out_from_slab_middle_A": {"Ta": -0.19}, "moment_within_spheres_of_topmost_atoms_μB": {"Mn": 3.43}, "their_moment_within_spheres_in_the_crystal_μB": {"Mn": 2.56}}, "ground_state": {"method": "r²SCAN", "program": "dft", "energy_above_hull_meV_per_atom": 24, "magnetic_order": "antiferromagnetic"}, "notes_on_the_results": {"notes": ["The remaining notes are on the crystal's structure and ground state.", "The crystal lies 24 meV per atom above another structure of this formula, one built by analogy with a form of TaFeSi, in space group Pnma.", "In its magnetic order, a distortion shifts atoms by up to 0.02 Å, which is averaged out in the structure that is given."]}, "run_times": {"this_property": ["The learned potential PET-OMat, first guess at the structure, which DFT may not use (18 atoms): 8 s on 4 vCPUs (AMD EPYC).", "The learned potential PET-OMat, screening and relaxations of candidate slabs, 4 runs: from 44 s (at most 96 atoms, 1 face) to 3.5 min (at most 96 atoms, 8 faces) on 16 vCPUs (AMD EPYC), summing to 6.3 min.", "r²SCAN relaxation in a fixed cell, 3 runs (spin-polarised, cell with vacuum): from 41 s (18 atoms, 66 k-points, 5 steps) to 8.2 min (90 atoms, 16 k-points, 7 steps) on 16 vCPUs (AMD EPYC), summing to 12 min.", "r²SCAN single point, 6 runs (spin-polarised): from 43 s (18 atoms, 855 k-points) to 3.8 min (90 atoms, 30 k-points, cell with vacuum) on 16 vCPUs (AMD EPYC), summing to 11 min.", "Together these used 7.8 vCPU-hours.", "These runs were for 3 cuts of its faces together."]}}